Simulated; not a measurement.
{"formula": "Fr2PtO2", "space_group": "I4/mmm", "property": "band gap", "method": {"name": "HSE06, without phonons or spin–orbit coupling", "program": "dft", "known_error": "In our one test on a magnet of a 4d or 5d metal HSE06's gap was about 2 eV wider than the measured one, and in 44 magnetic insulators of 3d metals it missed by 0.7 eV on average."}, "notes": ["Whether the gap is direct is judged in the zone of the magnetic cell, which is twice as large as the crystal's primitive cell and folds its bands.", "Excitations within a partly filled d shell can absorb light far below this gap.", "Spin–orbit coupling, which is left out, may change this gap.", "The remaining notes are on the crystal's structure and ground state.", "Nearly all the compounds of Fr from which the hull is built are copies of like elements' compounds, so a missing competing phase is likelier than usual.", "The magnetic orders were compared without spin–orbit coupling, which is strong on Pt, and can change which is lowest.", "r²SCAN+rVV10 can choose the wrong magnetic order, or give one to a crystal that really has none."], "structure": {"cell": {"a": 4.505, "c": 14.019}, "sites": [["Fr", "4e", 0, 0, 0.3524], ["Pt", "2a", 0, 0, 0], ["O", "4e", 0, 0, 0.1314]], "relaxed_in": "r²SCAN+rVV10", "starting_structure": "a guess, made by putting other elements into another crystal's structure, with its cell estimated from like compounds, by learned potentials and a fit to DFT's volumes"}, "values": {"band_gap_eV": 2.92, "gap_type": "indirect, but nearly direct", "least_direct_gap_eV": 2.94, "band_gap_with_spin_orbit_eV": null, "sizes_of_the_largest_moments_within_atomic_spheres_μB": {"Pt": 0.74, "O": 0.44}}, "ground_state": {"method": "r²SCAN+rVV10", "program": "dft", "energy_above_hull_meV_per_atom": 0, "band_gap_eV": 1.59, "band_gap_with_spin_orbit_eV": 1.18, "magnetic_order": "antiferromagnetic"}, "notes_on_the_results": {"notes": ["HSE06 with spin–orbit coupling isn't set up here for magnets. The change that the coupling makes in r²SCAN+rVV10 would leave a gap of 2.51 eV, but what it does to this partly filled shell there needn't hold in HSE06."]}, "run_times": {"this_property": ["HSE06 single point with band energies (10 atoms, 30 k-points, bands at 8 k-points, spin-polarised): 29 s on 32 vCPUs (Intel Xeon)."]}}